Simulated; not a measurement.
{"formula": "LuFeO3", "space_group": "Pnma", "property": "relaxed structure and ground state", "method": {"name": "r²SCANh", "program": "dft", "in_general": "The crystal is relaxed with density functional theory in a plane-wave PAW code, using r²SCANh, a hybrid of r²SCAN with a tenth of exact exchange, with spin. DFT starts from a learned potential's guess (PET-MAD or PET-OMat) where that lies near the starting structure, and from the starting structure too where the guess goes far. A few collinear magnetic orders are tried wherever a moment survives, and the relaxation keeps the starting symmetry unless such an order lowers it. All this is at 0 K, for perfectly ordered crystals, without zero-point energy, spin–orbit coupling, a Hubbard U or long-range dispersion forces. Here r²SCAN relaxes each crystal first and searches its magnetic orders. r²SCANh then relaxes it again on a coarser k-mesh, and its energy is corrected to the usual mesh by the change that r²SCAN shows between the two. That leaves an error of about 2 meV per atom in an insulator, and up to 20 in a metal. Where both functionals give a crystal no moments and a gap of over 0.15 eV, and r²SCAN shows that the coarser mesh displaces its structure, that is corrected in the same way."}, "values": {"volume_Å3_per_atom": 10.86, "density_g_per_cm3": 8.53, "formation_energy_eV_per_atom": -2.868, "band_gap_eV": 3.11, "least_direct_gap_eV": 3.11, "magnetic_order": "antiferromagnetic", "net_spin_moment_μB_per_formula_unit": 0.0, "largest_atomic_spin_moment_μB": 3.93}, "structure": {"cell": {"a": 5.539, "b": 7.553, "c": 5.189}, "sites": [["Lu", "4c", 0.0722, 0.25, 0.4783], ["Fe", "4a", 0, 0, 0], ["O", "4c", 0.4536, 0.25, 0.6223], ["O", "8d", 0.1933, 0.5623, 0.6898]], "relaxed_in": "r²SCANh", "starting_structure": "a measured one from the Crystallography Open Database", "before_relaxation": {"space_group": "Pnma", "cell": {"a": 5.547, "b": 7.565, "c": 5.213}, "sites": [["Lu", "4c", 0.0715, 0.25, 0.48], ["Fe", "4a", 0, 0, 0], ["O", "4c", 0.4539, 0.25, 0.6199], ["O", "8d", 0.1929, 0.5621, 0.6893]]}}, "measured": ["Measured at an unlisted temperature: a = 5.547 Å, b = 7.565 Å and c = 5.213 Å (Marezio et al., Acta Crystallographica B 26, 2008, 1970; COD 2107090). The relaxed volume is 0.8% smaller. In the measured cell, the relaxed fractional coordinates put every atom within 0.02 Å of its measured place."], "notes_on_the_results": {"notes": ["Relaxed LuFeO₃: space group Pnma, 20 atoms in the primitive cell, 10.86 Å³ per atom, 8.53 g/cm³", "Neighbours: Lu has 8 O at 2.17 to 2.69 Å [1 more O at 3.19 Å]. Fe has 6 O (2 at 1.99, 2 at 2.01 and 2 at 2.02 Å) [FeO₆ octahedron]. O1 has 2 Fe at 2.01 Å and 2 Lu at 2.17 and 2.24 Å. O2 has 2 Fe at 1.99 and 2.02 Å and 3 Lu (1 at 2.22, 1 at 2.44 and 1 at 2.69 Å). The shortest Lu–Fe distance is 3.03 Å, Lu–Lu 3.65 Å and Fe–Fe 3.78 Å.", "Formation energy: −2.868 eV per atom, from hcp Lu (space group P6_3/mmc, ferromagnetic in the lowest state that our search found in r²SCANh, unlike the real metal), ferromagnetic bcc Fe (space group Im-3m) and O₂ molecules.", "Magnetism: antiferromagnetic, with no net moment. Spins are opposed in all of the Fe–Fe pairs at 3.78 Å and in all at 3.80 Å. The spins form alternating (110) layers, 2.2 Å apart. The pairs that O bridges at over 140° are Fe–O–Fe at 3.78 Å (140°) and 3.80 Å (142°), all opposed. The moments within atomic spheres, whose radii are about 0.4 of each atom's shortest bond and so grow with it, are Fe ±3.93 μB. r²SCAN searched the magnetic orders from 18 collinear starts, and its best with opposed spins was then relaxed in r²SCANh, as were parallel spins. In r²SCANh it lies 208 meV per Fe below them. In r²SCAN itself, the best order with opposed spins lies 270 meV per Fe below parallel spins.", "r²SCAN had relaxed the crystal to 10.89 Å³ per atom.", "Band gap (r²SCANh): 3.11 eV, direct, at the zone-boundary point k = (0, 0.5, 0.5). On this structure r²SCAN's gap is 1.67 eV, and direct. Here k is in the reciprocal axes of the conventional cell."]}, "run_times": {"this_calculation": ["r²SCAN single point, 7 runs (20 atoms): from 9 s (24 k-points, spin-polarised) to 25 s (72 k-points, spin-polarised, light settings) on 4 vCPUs, summing to 1.8 min.", "r²SCAN single point, 21 runs (spin-polarised): from 7 s (20 atoms, 72 k-points, light settings) to 52 s (40 atoms, 36 k-points, light settings) on 16 vCPUs, summing to 6.8 min.", "r²SCAN relaxation, 2 runs (20 atoms, spin-polarised): 10 s (54 k-points, 5 steps) and 11 s (90 k-points, 6 steps) on 16 vCPUs (AMD EPYC).", "r²SCANh single point, 2 runs (20 atoms, 24 k-points, spin-polarised): 35 to 63 s each on 16 vCPUs (AMD EPYC).", "PBEsol+U single point, 2 runs (20 atoms, 18 k-points, spin-polarised): 16 s each on 4 vCPUs (Intel Xeon).", "r²SCANh single point, 2 runs (20 atoms, 24 k-points, spin-polarised): 89 s to 3.2 min each on 16 vCPUs (AMD EPYC).", "r²SCANh relaxation, 2 runs (20 atoms, 24 k-points, spin-polarised, 5 steps): 79 to 84 s each on 16 vCPUs (AMD EPYC).", "r²SCAN single point with band energies, 2 runs (20 atoms, 200 k-points, spin-polarised): 16 s (bands at 10 k-points) and 22 s (bands at 102 k-points) on 16 vCPUs (AMD EPYC).", "r²SCANh single point with band energies (20 atoms, 32 k-points, bands at 1 k-point, spin-polarised): 46 s on 16 vCPUs (AMD EPYC).", "Together these used 4.8 vCPU-hours."]}}